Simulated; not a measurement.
{"formula": "UPd2Al3", "space_group": "P6/mmm", "property": "orbital make-up of the electronic states", "method": {"name": "r²SCAN, with Löwdin's projections of the states", "program": "our DFT code", "known_error": "In our tests on 61 crystals, our DFT code and VASP agreed within 0.05 eV on a centre and 1 point on a share nine times in ten, but another choice of orbitals often changes a share by 10 to 60% of itself, and typically moves a centre by 0.1 eV, or by 0.3 for an early metal's d and 0.7 for a metal's p."}, "notes": ["Our DFT code projects the states on free atoms' orbitals, made orthogonal by Löwdin's method, and our own script averages over energy, so counts and shares are approximate.", "A shell's centre is the mean energy of the middle 80% of its filled states, over all its element's atoms, and its marks are the means around their 10% and 90% points. Its count includes its share of the bonds, so a formally empty shell has one too.", "Energies are from the Fermi level, and states are counted down to −12 eV, or −17 for U 6d and Al 3p. A shell may have gaps between its marks, so its centre is a mean and needn't be a level. Weight in a distant band can pull a mark far out, and the centre too.", "In reality the 5f states of U are much changed by spin–orbit coupling and by correlation, which are left out, so their figures are only a rough guide.", "Densities of states are of both spins, and are converged to about 5%, except beside narrow peaks and in dips. Those at the Fermi level are averaged over about 0.1 eV, so beside a steep edge they take in its tail.", "The rest of the states lies in shells that aren't named, such as most elements' outer s, or in no orbital, as between the atoms. Most metals' empty p shells aren't projected on, so their neighbours' counts and shares take in part of that weight.", "The d shell of U is wide enough to take in part of the neighbours' states, so its weight in the filled states and at the Fermi level can be too high.", "The remaining notes are on the crystal's structure and ground state.", "A partly filled 5f shell has several states in r²SCAN, and a calculation can end in one that is up to 0.1 eV per atom above the lowest, with another gap and another ranking of the magnetic orders. In our tests, r²SCAN's volumes for metals with moments on uranium ran from 4% too small to 7% too large.", "DFT can miss strong correlation in the 5f bands of uranium, so the real states at the Fermi level may be quite different.", "r²SCAN can give a metal moments that are too large, or that the real one lacks, and can choose the wrong order."], "caution": "The crystal's structure or ground state is in some doubt; see the notes after the results.", "structure": {"cell": {"a": 5.376, "c": 4.236}, "sites": [["U", "1a", 0, 0, 0], ["Pd", "2c", "1/3", "2/3", 0], ["Al", "3g", 0.5, 0, 0.5]], "relaxed_in": "r²SCAN", "starting_structure": "a calculated one from the Materials Project"}, "values": {"filled_shells": {"U 6d": {"electrons_per_atom": 2.7, "centre_eV": -2.49, "lower_mark_eV": -6.3, "upper_mark_eV": -0.4}, "U 5f": {"electrons_per_atom": 2.9, "centre_eV": -0.57, "lower_mark_eV": -2.1, "upper_mark_eV": -0.2}, "Pd 4d": {"electrons_per_atom": 9.2, "centre_eV": -3.88, "lower_mark_eV": -5.2, "upper_mark_eV": -2.2}, "Al 3p": {"electrons_per_atom": 2.2, "centre_eV": -3.33, "lower_mark_eV": -7.3, "upper_mark_eV": -0.6}}, "states_at_the_fermi_level_per_eV_per_atom": 0.31, "mean_states_per_eV_per_atom_in_ranges_from_the_fermi_level": {"−1.5 to 0 eV": 0.79, "−0.3 to 0 eV": 0.63, "0 to 0.3 eV": 0.3, "0 to 1.5 eV": 0.61}, "shares_at_the_fermi_level_percent": {"Al 3p": 32, "U 5f": 28, "U 6d": 18, "Pd 4d": 13, "the rest": 9}, "states_at_the_fermi_level_per_eV_per_atom_of_its_element": {"U 6d": 0.34, "U 5f": 0.53, "Pd 4d": 0.12, "Al 3p": 0.2}}, "ground_state": {"method": "r²SCAN", "program": "our DFT code", "energy_above_hull_meV_per_atom": 0, "magnetic_order": "antiferromagnetic"}, "notes_on_the_results": {"notes": ["Within 1.5 eV of the Fermi level the density of states, per eV and atom and averaged over about 0.1 eV, is highest (1.24) at −0.40 eV. It stays above half of that from −1.13 to −0.12 eV. Within 1.5 eV of the Fermi level it is lowest (0.29) at +0.10 eV.", "The remaining notes are on the crystal's structure and ground state.", "The ground state's moments on uranium are the spins alone, without the orbital moments that spin–orbit coupling brings. The real moments on uranium, and their order, may be quite different, and in many such metals they vanish.", "Spin–orbit coupling takes the ground state's density of states at the Fermi level from 0.31 to 0.40 per eV per atom."]}, "run_times": {"this_property": ["Our DFT code, r²SCAN single point with density of states, 2 runs (12 atoms, 1,568-point k-mesh for the density of states, spin-polarised): 21 s (320 k-points) and 29 s (1,008 k-points) on 16 vCPUs (AMD EPYC)."]}}